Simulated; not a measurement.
{"formula": "Ti2AuB2", "space_group": "Cmmm", "property": "Mössbauer parameters", "of": {"nucleus": "197Au"}, "method": {"name": "r²SCAN", "program": "dft", "known_error": "Those of linear gold(I) were 11 to 38% too small, and those of square-planar gold(III) up to 1.9 mm/s off, most of all where the measured one is near zero."}, "notes": ["Spin–orbit coupling is left out, which can move the gradients at and beside Au. In our tests it moved some heavy elements' by next to nothing, and Bi's in Bi₂Se₃ by over half.", "The line was fitted to shifts from −1.47 to +2.45 mm/s, so one outside that range may be further off."], "structure": {"cell": {"a": 3.049, "b": 11.378, "c": 3.388}, "sites": [["Ti", "4i", 0, 0.1483, 0], ["Au", "2c", 0.5, 0, 0.5], ["B", "4j", 0, 0.2889, 0.5]], "relaxed_in": "r²SCAN", "starting_structure": "a calculated one from the Open Quantum Materials Database"}, "values": {"sites": {"Au": {"isomer_shift_mm_per_s": null, "quadrupole_splitting_mm_per_s": 1.47, "Vzz_1e21_V_per_m2": 13.2, "asymmetry": 0.55, "Vzz_axis": "along a"}}}, "ground_state": {"method": "r²SCAN", "program": "dft", "energy_above_hull_meV_per_atom": 66, "magnetic_order": "none"}, "notes_on_the_results": {"notes": ["The parameters are for atoms at rest. Velocities are for the γ ray of 77.3 keV. The splitting has the sign of eQVzz, for the ground level's tabulated quadrupole moment Q of +547 mb (Stone, IAEA, INDC(NDS)-0833, 2021).", "At Au the isomer shift comes out as +4.06 mm/s.", "By Löwdin's projections in the DFT code, Au's d orbitals hold 9.48 electrons, and dxy + dx²−y² − (dxz + dyz)/2 − dz² is −0.05, with z along the axis of Vzz. These counts move charge from anions to cations, so they compare only between sites with like neighbours, and to about 0.03 electron. A positive imbalance makes Vzz more positive, but uneven p orbitals, which aren't counted, often outweigh it.", "The isomer shift is against a source in Pt, from the density at the nucleus by a straight line that is fitted to the measured shifts of 12 sites. It misses those by nearly a fifth of their range, so the shift isn't given as a value."]}, "run_times": {"this_property": ["r²SCAN single point with electric field gradients (5 atoms, 6,804 k-points): 65 s on 4 vCPUs (Intel Xeon).", "r²SCAN single point with electric field gradients on a coarser k-mesh as a check (5 atoms, 3,234 k-points): 20 s on 4 vCPUs (Intel Xeon).", "r²SCAN single point (5 atoms, 1,760 k-points): 14 s on 4 vCPUs (AMD EPYC).", "Together these used 6.6 vCPU-minutes."]}}